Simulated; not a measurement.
{"film": "amorphous ZrO₂", "gas": "CH₃OH", "bond": "Zr–O", "reaction": "Zr–O + CH₃OH → Zr–OCH₃ + H–O", "method": "Plane-wave PAW DFT in VASP 6.6.1, at Γ, in fixed periodic cells with one molecule and no spin. The learned potential PET-MAD, with D3(BJ), proposed paths from each bond's roomiest sides, chose the bonds that DFT repeats, and chose the optimiser's steps. r²SCAN+rVV10 converged every minimum and saddle on its own forces at 400 eV, and relaxed down both sides of each saddle. Vibrations, and the energies that an outcome or a doubt quotes, are also at those settings. The other energies are single points at those structures, at 600 eV and with harder PAW datasets for most non-metals, in r²SCAN+rVV10, r²SCAN, rev-vdW-DF2 and PBE0-D3(BJ), of which the last three may prefer other structures. The top and the products were also tried as a triplet and with opposed spins, in r²SCAN+rVV10.", "cells": "The film is modelled by 6 periodic cells, with no surface, which were chosen from 12 for a low energy and a wide gap. First the learned potential PET-MAD-S 1.6 quenched them from the melt at a median of about 70 K/ps, with springs to keep hot anions from pairing. r²SCAN, in an earlier build of our DFT code, then aged each by keeping whichever of over 100 local disturbances lowered it, and r²SCAN+rVV10 relaxed it to zero stress. This record uses 3 of them, with their atoms relaxed again in VASP.", "atoms_in_a_cell": {"O": 72, "Zr": 36}, "check_against_measurements": "These reactions missed our check against the literature, which is thin, and covers only H₂O and H₂ at Si–O, Ge–O, Si–Si and Si–N. With zero-point energies, r²SCAN+rVV10's lowest energies of reaction were 0.5 to 1.6 eV under four measured enthalpies, in silica, a sodium silicate and amorphous silicon, with one sign right. That mean error of 1.1 eV, or 530% of their size, misses both our first mark of 35% and the looser 0.3 eV that replaced it. Looking afterwards, we found each measured value between our lowest and typical ones, so these quickly made cells' most strained bonds are probably weaker than those that such measurements see. Only two of three measured orders were right, as H₂ came out harder to free from silicon than from its nitride. Two barriers met their mark of 25% on average, which says little: H₂'s release from silicon was 36% too high, and SiO₂'s typical barrier for H₂O matched a value that a model only extrapolates from the growth of cracks.", "known_errors": "In 14 such reactions of small molecules, all four functionals put the top too low against CCSD(T), by 0.16 to 0.23 eV on average (12 to 18%). So their agreement doesn't bound the error, and a rate may be 10³ to 10⁴ times too high at 25 °C, though tunnelling would raise the true one. Their energies of reaction were 0.03 to 0.05 eV off (4 to 8%). At 26 bonds in films, none of them a sulphide or selenide, our second DFT code agreed in r²SCAN+rVV10 to about 0.01 eV (1 to 2%). So did a 2×2×2 mesh, but for In₂O₃ and silicon's Si–Si, where it was 0.05 to 0.08 eV higher (3 to 13%). The search can miss the molecule's lowest pose near a bond, which leaves a barrier too low. The rest is by the learned potential. In a cell twice as wide, tops moved by 0.05 eV on average (3%) and products by 0.08 eV (13%), mostly down. The choice of random bonds leaves a typical value unsure by about 0.2 eV (11% of a top, and 27% of an energy of reaction), and a lowest value depends on these cells' few most strained bonds. The search is less sure in a film with a metal. In three of six such cases, twice the effort found a top or products 0.3 to 0.4 eV lower (about half the lowest values' mean size). It moved medians by up to 0.4 eV (45% of their mean size) for H₂O, and by up to 1.9 eV (160%) for HBr in Al₂O₃, so a large molecule's typical values in a dense film mean little.", "definitions": "The molecule H–Y splits across one of the film's bonds M–X, to give M–Y and X–H. Here M is Zr, X is O, and Y is the molecule's O. At a metal, Y usually ends among several cations, of which M is only one and needn't be the nearest, so a film's different bonds can give much the same products. Energies over the free gas include the strain of making room in a cell of fixed volume, which a surface would spare, and which can outweigh the bonds' own energies in a dense film or for a large molecule. The molecule reacts alone, inside the film. A second molecule, a surface, a charge or a radical can lower the barrier greatly. Other reactions, as where H goes to an atom that isn't bonded to M, weren't searched, and may be easier or end lower. These products too may lie lower once they have moved further apart. The top is the path's highest saddle, and the barrier counts from the lowest minimum found before it, which is usually the intact molecule near the bond or bound to M. Its way through the film to that minimum isn't included, and may be the slower step. The potential also proposed other forms of the molecule and of the products near the path's two ends, and the ways between those and the path weren't followed. The energy of reaction is that of the products' lowest form found. Where the film relaxed lower once the gas was taken away, energies count from that. Rates are for one bond, by harmonic transition-state theory, with no tunnelling or back reaction. Only the molecule, M, X and X's own H vibrate, none more softly than 60 cm⁻¹. A prefactor goes with the barrier as given, and so holds the zero-point term. The rate at 1 bar is the rate once there times the chance that a molecule is there, in equilibrium with an ideal gas, and free energies have each gas at 1 bar. The film needn't last at these temperatures.", "search": "The cells have 702 such bonds. The potential searched 24 at random, and 24 more whose tops or products were their cell's lowest in a quicker look at the rest. At the random ones it found the molecule splitting at another bond first at 15, the molecule falling apart once it was put there at 5, a saddle at 3 and no path at 1. Those counts aren't DFT's.", "summary_eV": {"the lowest top over the free gas": {"note": "Of the 6 bonds studied, the molecule splits at another bond first at 3 and falls apart from a start with the bond already open at 1. The lowest start from which it falls apart lies about 0.7 eV over the free gas, in r²SCAN+rVV10. By the potential, the molecule splits at another bond first at 15 of 24 random bonds, so it may have easier ways to react."}, "the barrier at the bond with the lowest top": {"note": "Of the 6 bonds studied, the molecule splits at another bond first at 3 and falls apart from a start with the bond already open at 1. By the potential, the molecule splits at another bond first at 15 of 24 random bonds, so it may have easier ways to react."}, "the lowest energy of reaction": {"r²SCAN+rVV10": -0.4, "r²SCAN": 0.2, "rev-vdW-DF2": -0.15, "PBE0-D3(BJ)": -0.22, "note": "M and X stay bonded."}, "a typical top over the free gas": {"note": "Of the 3 typical bonds studied, the molecule splits at another bond first at 3."}, "a typical barrier": {"note": "None is given at a metal, where it would mostly measure dragging a bound molecule from another cation to a crowded bond."}, "a typical energy of reaction": {"r²SCAN+rVV10": 2.17, "r²SCAN": 2.74, "rev-vdW-DF2": 2.39, "PBE0-D3(BJ)": 2.11, "note": "It's over 3 bonds. The potential found a path of this reaction's own at only 8 of 24 random bonds. M and X stay bonded at 1 of them."}}, "methods_agree_on": {"the sign of the lowest energy of reaction": false, "the sign of a typical energy of reaction": true, "the order of the bonds' tops": true, "the order of their energies of reaction": false}, "bonds": [{"cell": 1, "atoms_M_and_X": [88, 14], "chosen_for": "being typical", "outcome": "By the potential, the molecule splits at another bond first, so only these products are given, as DFT relaxed them from the potential's.", "over_the_free_gas_and_the_bare_film_eV": {"products": {"r²SCAN+rVV10": 2.17, "r²SCAN": 2.71, "rev-vdW-DF2": 2.5, "PBE0-D3(BJ)": 1.91}}, "r²SCAN+rVV10": {"zero-point_energies_to_add_eV": {"products": 0.16}, "bare_film": {"M's_neighbours_Å": "O 1.95, O 2.09, O 2.10, O 2.11, O 2.18, O 2.38", "X's_neighbours_Å": "Zr 2.14, Zr 2.30, Zr 2.38, Zr 2.50", "angles_at_X_from_M_degrees": [86, 92, 92], "distances_Å": {"M–X": 2.38}, "Bader_charges": {"M": 2.6, "X": -1.36}, "gap_at_Γ_eV": {"r²SCAN+rVV10": 4.07, "PBE0-D3(BJ)": 5.95}}, "products": {"distances_Å": {"M–X": 3.18, "M–Y": 2.11, "Y–H": 3.49, "X–H": 0.97}, "Bader_charges": {"M": 2.64, "X": -1.31, "Y": -1.24, "H": 0.58}, "Y's_neighbours_Å": "C 1.39, Zr 2.07, Zr 2.11", "other_bonds_changed": {"made": {"O–Zr": 2, "Zr–O(Y)": 1, "Zr–C": 1}, "parted": {"O(X)–Zr": 1, "O–Zr": 2}}, "gap_at_Γ_eV": {"r²SCAN+rVV10": 3.86, "PBE0-D3(BJ)": 5.73}}, "atoms_about_M_in_the_products_Å": "Zr(M) 0.00 0.00 0.00; O 0.49 1.93 0.29; O -2.02 -0.17 0.24; O -0.35 0.42 2.00; O(Y) 1.10 -1.44 1.08; O -0.10 -1.35 -1.72; O 2.06 0.31 -1.04; O -0.90 1.30 -1.77; H -0.61 -2.43 0.45; C 0.37 -2.61 0.90; O(X) 2.54 0.69 1.78; Zr 2.67 2.04 -0.13; H 1.00 -3.31 0.38; O 2.21 -2.68 -0.99; H 0.21 -3.13 1.82; Zr 2.49 -1.34 2.62; H(H) 2.89 1.17 2.55; O 3.92 -1.62 1.02; O 2.30 3.49 1.36; O 0.89 -2.61 3.73; O 1.24 2.11 4.01; O 2.08 -0.54 4.49; O 4.73 1.80 0.71; Zr 5.27 -0.09 1.39; O 4.58 -0.19 3.34; Zr 3.67 3.73 2.92; O 3.90 2.19 4.12; Zr 2.54 1.20 5.44", "rates": {"25 °C": {"free_energy_of_reaction_eV": 2.92}, "400 °C": {"free_energy_of_reaction_eV": 3.7}, "900 °C": {"free_energy_of_reaction_eV": 4.7}}}}, {"cell": 2, "atoms_M_and_X": [78, 67], "chosen_for": "being typical", "outcome": "By the potential, the molecule splits at another bond first, so only these products are given, as DFT relaxed them from the potential's. M and X stay bonded in the products.", "over_the_free_gas_and_the_bare_film_eV": {"products": {"r²SCAN+rVV10": 2.08, "r²SCAN": 2.66, "rev-vdW-DF2": 2.26, "PBE0-D3(BJ)": 2.12}}, "r²SCAN+rVV10": {"zero-point_energies_to_add_eV": {"products": 0.16}, "bare_film": {"M's_neighbours_Å": "O 1.94, O 2.11, O 2.13, O 2.16, O 2.23, O 2.31", "X's_neighbours_Å": "Zr 2.05, Zr 2.09, Zr 2.13", "angles_at_X_from_M_degrees": [110, 143], "distances_Å": {"M–X": 2.13}, "Bader_charges": {"M": 2.65, "X": -1.28}, "gap_at_Γ_eV": {"r²SCAN+rVV10": 4.16, "PBE0-D3(BJ)": 6.01}}, "products": {"distances_Å": {"M–X": 2.25, "M–Y": 2.04, "Y–H": 3.15, "X–H": 1.01}, "Bader_charges": {"M": 2.59, "X": -1.34, "Y": -1.22, "H": 0.63}, "Y's_neighbours_Å": "C 1.42, Zr 2.04, Zr 2.22", "other_bonds_changed": {"made": {"O–Zr": 8, "O–Zr(M)": 1, "Zr(M)–C": 1, "Zr–O(Y)": 1}, "parted": {"O–Zr": 6, "O–Zr(M)": 2}}, "gap_at_Γ_eV": {"r²SCAN+rVV10": 3.99, "PBE0-D3(BJ)": 5.87}}, "atoms_about_M_in_the_products_Å": "Zr(M) 0.00 0.00 0.00; O -0.69 0.96 1.56; O(Y) -0.79 -1.75 0.67; O 0.17 0.73 -1.92; O 1.77 1.21 0.21; O -2.02 0.42 -0.64; H -0.55 -1.63 -1.43; O(X) 1.56 -1.19 -1.10; C -1.13 -2.14 -0.65; H(H) 1.11 -1.72 -1.83; H -2.12 -1.76 -0.88; O -0.70 2.84 -0.46; Zr 2.23 0.59 -2.16; H -0.98 -3.20 -0.79; O 3.26 -1.06 1.23; O -2.52 -0.82 2.66; O 1.77 -3.60 -0.23; O 0.49 -2.63 -3.08; Zr 3.37 -2.30 -0.40; O -3.60 -1.92 0.68; O 3.98 -0.44 -1.06; Zr -2.06 -2.96 2.04; O 1.12 -0.34 -4.07; O -0.09 -3.99 2.06; O 3.01 -2.90 -2.42; Zr 1.13 -4.30 -2.08; Zr 2.55 -2.04 -4.38", "rates": {"25 °C": {"free_energy_of_reaction_eV": 2.83}, "400 °C": {"free_energy_of_reaction_eV": 3.64}, "900 °C": {"free_energy_of_reaction_eV": 4.68}}}}, {"cell": 2, "atoms_M_and_X": [85, 17], "chosen_for": "a low top", "outcome": "With the bond already open, the molecule falls apart. It was let go from a structure that the potential had relaxed with the molecule held together, which is no minimum, and which r²SCAN+rVV10 at 400 eV puts about 0.7 eV over the free gas. ", "over_the_free_gas_and_the_bare_film_eV": {"products": {"r²SCAN+rVV10": -0.26, "r²SCAN": 0.34, "rev-vdW-DF2": 0.0, "PBE0-D3(BJ)": -0.07}}, "r²SCAN+rVV10": {"zero-point_energies_to_add_eV": {"products": 0.12}, "bare_film": {"M's_neighbours_Å": "O 2.01, O 2.01, O 2.12, O 2.21, O 2.28, O 2.31, O 2.69", "X's_neighbours_Å": "Zr 1.94, Zr 2.01", "angles_at_X_from_M_degrees": [150], "distances_Å": {"M–X": 2.01}, "Bader_charges": {"M": 2.67, "X": -1.24}, "gap_at_Γ_eV": {"r²SCAN+rVV10": 4.16, "PBE0-D3(BJ)": 6.01}}, "products": {"distances_Å": {"M–X": 4.05, "M–Y": 2.31, "Y–H": 2.09, "X–H": 0.97}, "Bader_charges": {"M": 2.66, "X": -1.32, "Y": -1.25, "H": 0.61}, "Y's_neighbours_Å": "C 1.43, Zr 2.12, Zr 2.31", "other_bonds_changed": {"made": {"O–Zr": 2, "O(X)–Zr": 3, "Zr–O(Y)": 1}, "parted": {"O(X)–Zr": 1}}, "gap_at_Γ_eV": {"r²SCAN+rVV10": 4.08, "PBE0-D3(BJ)": 5.95}}, "atoms_about_M_in_the_products_Å": "Zr(M) 0.00 0.00 0.00; O -0.64 -1.34 -1.34; O -1.51 -0.32 1.28; O 1.86 -1.13 0.25; O -1.47 1.04 -1.34; O -0.49 2.10 0.68; O(Y) 1.31 1.11 -1.54; O 0.84 0.46 2.32; H 1.91 1.70 0.35; C 2.34 1.50 -0.64; H 3.09 0.72 -0.56; Zr -1.25 3.10 -1.18; H(H) 1.37 3.15 -1.06; H 2.88 2.40 -0.93; O(X) 0.85 3.89 -0.71; Zr 1.40 1.63 -3.60; Zr 0.44 3.95 1.44; O -0.15 3.03 -2.98; O -1.28 4.74 0.29; O 3.48 1.76 -3.08; O 2.33 4.87 1.12; O 3.95 4.29 -1.73; Zr 2.57 5.60 -0.89; O 1.25 5.75 -2.44", "rates": {"25 °C": {"free_energy_of_reaction_eV": 0.44}, "400 °C": {"free_energy_of_reaction_eV": 1.22}, "900 °C": {"free_energy_of_reaction_eV": 2.2}}}, "doubts": ["Some of these results are doubtful; see the notes after them."], "notes_on_the_results": {"doubts": ["With the gas taken from the path's start, the film relaxes to a form 1.09 eV over its first, so energies over the bare film may be too high by as much."]}}, {"cell": 2, "atoms_M_and_X": [104, 65], "chosen_for": "a low top", "outcome": "The path has one saddle. The barrier counts from another minimum of the molecule's, which lies 0.52 eV under the path's start. M and X stay bonded in the products.", "over_the_free_gas_and_the_bare_film_eV": {"before the top": {"r²SCAN+rVV10": 0.27, "r²SCAN": 0.86, "rev-vdW-DF2": 0.5, "PBE0-D3(BJ)": 0.37}, "top": {"r²SCAN+rVV10": 1.01, "r²SCAN": 1.59, "rev-vdW-DF2": 1.24, "PBE0-D3(BJ)": 1.09}, "products": {"r²SCAN+rVV10": 0.24, "r²SCAN": 0.82, "rev-vdW-DF2": 0.51, "PBE0-D3(BJ)": 0.3}}, "barrier_eV": {"r²SCAN+rVV10": 0.74, "r²SCAN": 0.73, "rev-vdW-DF2": 0.74, "PBE0-D3(BJ)": 0.72}, "r²SCAN+rVV10": {"zero-point_energies_to_add_eV": {"before the top": 0.11, "top": 0.01, "products": 0.11}, "top's_imaginary_wavenumber_with_the_rest_of_the_film_held_per_cm": 451, "bare_film": {"M's_neighbours_Å": "O 1.98, O 2.00, O 2.02, O 2.20, O 2.20, O 2.43", "X's_neighbours_Å": "Zr 2.02, Zr 2.14, Zr 2.15", "angles_at_X_from_M_degrees": [130, 132], "distances_Å": {"M–X": 2.02}, "Bader_charges": {"M": 2.64, "X": -1.32}, "gap_at_Γ_eV": {"r²SCAN+rVV10": 4.16, "PBE0-D3(BJ)": 6.01}}, "before the top": {"distances_Å": {"M–X": 2.06, "M–Y": 2.38, "Y–H": 1.02, "X–H": 3.19}, "Bader_charges": {"M": 2.65, "X": -1.33, "Y": -1.26, "H": 0.64}, "Y's_neighbours_Å": "H 1.02, C 1.45, Zr 2.38, Zr 2.42", "other_bonds_changed": {"made": {"O–Zr": 1, "Zr–O(Y)": 1}}, "gap_at_Γ_eV": {"r²SCAN+rVV10": 4.13, "PBE0-D3(BJ)": 5.99}}, "top": {"distances_Å": {"M–X": 2.21, "M–Y": 2.43, "Y–H": 1.27, "X–H": 1.16}, "Bader_charges": {"M": 2.64, "X": -1.36, "Y": -1.23, "H": 0.61}, "other_bonds_changed": {"made": {"O–Zr": 1}}, "gap_at_Γ_eV": {"r²SCAN+rVV10": 4.06, "PBE0-D3(BJ)": 5.91}}, "products": {"distances_Å": {"M–X": 2.28, "M–Y": 2.37, "Y–H": 2.49, "X–H": 0.98}, "Bader_charges": {"M": 2.64, "X": -1.36, "Y": -1.23, "H": 0.63}, "Y's_neighbours_Å": "C 1.43, Zr 2.22, Zr 2.37, Zr 2.61", "other_bonds_changed": {"made": {"O–Zr": 2, "Zr–O(Y)": 1, "Zr–C": 1}}, "gap_at_Γ_eV": {"r²SCAN+rVV10": 4.05, "PBE0-D3(BJ)": 5.9}}, "atoms_about_M_at_the_top_Å": "Zr(M) 0.00 0.00 0.00; O -1.46 -0.07 -1.36; O -0.44 -0.72 1.88; O 0.78 1.68 -0.99; O(X) 1.44 -1.42 -0.90; H(H) 0.50 -2.06 -0.66; O -1.64 1.36 0.72; O 0.99 1.21 1.63; O(Y) -0.63 -2.34 -0.16; H 0.73 -2.63 1.35; C -0.06 -3.16 0.84; Zr -2.14 -1.79 2.36; O -0.42 -2.17 -3.18; H -0.78 -3.47 1.62; Zr 1.67 -2.18 -2.97; Zr 3.57 -1.90 -0.35; H 0.31 -4.10 0.42; O 3.28 -0.79 -2.50; O -2.71 -2.65 -2.02; O 0.99 -3.93 -2.10; Zr -1.12 -4.11 -2.45; O 3.47 -3.17 -2.03; O -1.50 -4.87 -0.73", "rates": {"25 °C": {"log10_prefactor_per_s": 14.5, "log10_rate_once_there_per_s": 2.0, "log10_rate_at_1_bar_per_s": -14.2, "its_range_over_the_methods": [-24.0, -14.2], "free_energy_of_reaction_eV": 0.93}, "400 °C": {"log10_prefactor_per_s": 13.6, "log10_rate_once_there_per_s": 8.1, "log10_rate_at_1_bar_per_s": -4.8, "its_range_over_the_methods": [-9.2, -4.8], "free_energy_of_reaction_eV": 1.69}, "900 °C": {"log10_prefactor_per_s": 13.4, "log10_rate_once_there_per_s": 10.2, "log10_rate_at_1_bar_per_s": -1.4, "its_range_over_the_methods": [-3.9, -1.4], "free_energy_of_reaction_eV": 2.65}}}}, {"cell": 2, "atoms_M_and_X": [107, 55], "chosen_for": "low products", "outcome": "The path has one saddle. The products' lowest form is 0.56 eV under the path's own end. M and X stay bonded in the products.", "over_the_free_gas_and_the_bare_film_eV": {"before the top": {"r²SCAN+rVV10": 0.26, "r²SCAN": 0.85, "rev-vdW-DF2": 0.49, "PBE0-D3(BJ)": 0.38}, "top": {"r²SCAN+rVV10": 1.7, "r²SCAN": 2.28, "rev-vdW-DF2": 1.88, "PBE0-D3(BJ)": 1.81}, "products": {"r²SCAN+rVV10": -0.4, "r²SCAN": 0.2, "rev-vdW-DF2": -0.15, "PBE0-D3(BJ)": -0.22}}, "barrier_eV": {"r²SCAN+rVV10": 1.43, "r²SCAN": 1.43, "rev-vdW-DF2": 1.39, "PBE0-D3(BJ)": 1.43}, "r²SCAN+rVV10": {"zero-point_energies_to_add_eV": {"before the top": 0.11, "top": -0.01, "products": 0.09}, "top's_imaginary_wavenumber_with_the_rest_of_the_film_held_per_cm": 898, "bare_film": {"M's_neighbours_Å": "O 1.96, O 2.04, O 2.09, O 2.11, O 2.18, O 2.30", "X's_neighbours_Å": "Zr 2.18, Zr 2.18, Zr 2.23, Zr 2.42", "angles_at_X_from_M_degrees": [100, 103, 106], "distances_Å": {"M–X": 2.18}, "Bader_charges": {"M": 2.64, "X": -1.35}, "gap_at_Γ_eV": {"r²SCAN+rVV10": 4.16, "PBE0-D3(BJ)": 6.01}}, "before the top": {"distances_Å": {"M–X": 2.15, "M–Y": 2.42, "Y–H": 1.02, "X–H": 3.1}, "Bader_charges": {"M": 2.64, "X": -1.34, "Y": -1.26, "H": 0.64}, "Y's_neighbours_Å": "H 1.02, C 1.45, Zr 2.37, Zr 2.42", "other_bonds_changed": {"made": {"O–Zr": 2, "Zr–O(Y)": 1}, "parted": {"O–Zr": 1}}, "gap_at_Γ_eV": {"r²SCAN+rVV10": 4.12, "PBE0-D3(BJ)": 5.98}}, "top": {"distances_Å": {"M–X": 2.14, "M–Y": 2.66, "Y–H": 1.18, "X–H": 1.31}, "Bader_charges": {"M": 2.63, "X": -1.33, "Y": -1.23, "H": 0.58}, "other_bonds_changed": {"made": {"O–Zr": 1, "Zr–O(Y)": 1}, "parted": {"O(X)–Zr": 1}}, "gap_at_Γ_eV": {"r²SCAN+rVV10": 4.08, "PBE0-D3(BJ)": 5.95}}, "products": {"distances_Å": {"M–X": 2.25, "M–Y": 2.26, "Y–H": 3.1, "X–H": 1.01}, "Bader_charges": {"M": 2.64, "X": -1.37, "Y": -1.22, "H": 0.67}, "Y's_neighbours_Å": "C 1.41, Zr 2.25, Zr 2.26", "other_bonds_changed": {"made": {"O–Zr": 7, "Zr–O(Y)": 1, "Zr(M)–C": 1}, "parted": {"O–Zr": 3, "O(X)–Zr": 1}}, "gap_at_Γ_eV": {"r²SCAN+rVV10": 3.9, "PBE0-D3(BJ)": 5.75}}, "atoms_about_M_at_the_top_Å": "Zr(M) 0.00 0.00 0.00; O -0.45 1.84 0.68; O 0.50 -0.55 1.90; O 1.77 1.15 -0.37; O(X) -1.13 0.73 -1.67; H(H) 0.01 0.33 -2.17; O -0.96 -1.79 -0.91; O -2.03 -0.30 0.99; H 1.26 -1.67 -0.97; O(Y) 1.05 -0.15 -2.43; C 1.84 -1.12 -1.72; H 2.66 -0.62 -1.22; Zr -1.87 -0.98 -2.79; Zr -1.59 3.02 -0.85; O 0.41 3.18 -1.69; Zr 2.15 1.83 -2.43; H 2.21 -1.87 -2.41; O -3.57 -0.96 -1.36; O 0.70 1.87 -3.86; O 0.42 -2.93 -3.19; O -0.72 -0.80 -4.48; O -2.09 2.86 -2.96; O 3.56 0.57 -3.26", "rates": {"25 °C": {"log10_prefactor_per_s": 14.8, "log10_rate_once_there_per_s": -9.4, "log10_rate_at_1_bar_per_s": -25.5, "its_range_over_the_methods": [-35.4, -25.5], "free_energy_of_reaction_eV": 0.27}, "400 °C": {"log10_prefactor_per_s": 13.9, "log10_rate_once_there_per_s": 3.2, "log10_rate_at_1_bar_per_s": -9.7, "its_range_over_the_methods": [-14.1, -9.7], "free_energy_of_reaction_eV": 1.04}, "900 °C": {"log10_prefactor_per_s": 13.7, "log10_rate_once_there_per_s": 7.5, "log10_rate_at_1_bar_per_s": -4.1, "its_range_over_the_methods": [-6.6, -4.1], "free_energy_of_reaction_eV": 2.03}}}}, {"cell": 3, "atoms_M_and_X": [79, 10], "chosen_for": "being typical", "outcome": "By the potential, the molecule splits at another bond first, so only these products are given, as DFT relaxed them from the potential's.", "over_the_free_gas_and_the_bare_film_eV": {"products": {"r²SCAN+rVV10": 2.27, "r²SCAN": 2.86, "rev-vdW-DF2": 2.43, "PBE0-D3(BJ)": 2.31}}, "r²SCAN+rVV10": {"zero-point_energies_to_add_eV": {"products": 0.14}, "bare_film": {"M's_neighbours_Å": "O 2.05, O 2.06, O 2.12, O 2.13, O 2.14, O 2.14", "X's_neighbours_Å": "Zr 2.05, Zr 2.05, Zr 2.35", "angles_at_X_from_M_degrees": [99, 125], "distances_Å": {"M–X": 2.05}, "Bader_charges": {"M": 2.68, "X": -1.32}, "gap_at_Γ_eV": {"r²SCAN+rVV10": 3.95, "PBE0-D3(BJ)": 5.81}}, "products": {"distances_Å": {"M–X": 3.52, "M–Y": 2.16, "Y–H": 4.83, "X–H": 0.97}, "Bader_charges": {"M": 2.61, "X": -1.32, "Y": -1.22, "H": 0.64}, "Y's_neighbours_Å": "C 1.41, Zr 2.12, Zr 2.16", "other_bonds_changed": {"made": {"O–Zr": 7, "Zr(M)–C": 1, "Zr–O(Y)": 1, "Zr–C": 1}, "parted": {"O–Zr": 7}}, "gap_at_Γ_eV": {"r²SCAN+rVV10": 3.94, "PBE0-D3(BJ)": 5.82}}, "atoms_about_M_in_the_products_Å": "Zr(M) 0.00 0.00 0.00; O -0.39 1.96 -0.13; O -1.99 -0.41 0.06; O 1.20 0.58 -1.56; O(Y) 0.66 -1.73 1.10; O -0.32 -1.45 -1.58; O 0.77 0.74 1.96; H 2.13 -0.25 0.68; C 1.92 -1.33 0.63; H 1.97 -1.56 -0.45; H 2.73 -1.71 1.26; O(X) -2.26 0.31 2.68; Zr -2.66 -1.63 1.84; Zr -0.37 0.40 3.61; O -0.94 -1.74 3.18; O -1.10 2.46 3.19; Zr 0.97 -2.96 2.80; H(H) -3.05 0.87 2.79; O 1.49 -1.05 3.83; O 2.34 -3.88 1.35; O -4.42 -0.93 2.47; O -4.43 2.31 4.09", "rates": {"25 °C": {"free_energy_of_reaction_eV": 3.0}, "400 °C": {"free_energy_of_reaction_eV": 3.79}, "900 °C": {"free_energy_of_reaction_eV": 4.81}}}}], "run_times": ["r²SCAN+rVV10 relaxation of the film alone, in VASP, 3 runs (108 atoms): 256 to 427 s each on 16 vCPUs (AMD EPYC, Intel Xeon).", "a search for the reaction's paths with the learned potential PET-MAD and D3(BJ), 3 runs (114 atoms): 7,201 to 8,010 s each on 8 vCPUs (AMD EPYC).", "r²SCAN+rVV10 search for the saddle and its two sides, in VASP, with the learned potential PET-MAD choosing the steps, 3 runs (114 atoms): 1,712 to 2,449 s each on 16 vCPUs (AMD EPYC, Intel Xeon).", "r²SCAN+rVV10 relaxation of the products, in VASP, with the learned potential PET-MAD choosing the steps, 6 runs (114 atoms): 291 to 1,120 s each on 16 vCPUs (AMD EPYC, Intel Xeon).", "single points in r²SCAN+rVV10, then rev-vdW-DF2, then r²SCAN, then PBE0-D3(BJ), in VASP, 14 runs (6 to 114 atoms): 226 to 8,502 s each on 16 vCPUs (AMD EPYC, Intel Xeon).", "r²SCAN+rVV10 vibrations of the reacting atoms, by finite differences, in VASP, 16 runs (108 to 114 atoms): 891 to 4,344 s each on 16 vCPUs (AMD EPYC, Intel Xeon).", "r²SCAN+rVV10 single points with no spin, opposed spins and as a triplet, in VASP, 8 runs (114 atoms): 807 to 1,826 s each on 16 vCPUs (AMD EPYC, Intel Xeon).", "r²SCAN+rVV10 relaxation of the film once the gas is taken out, in VASP, with the learned potential PET-MAD choosing the steps, 6 runs (108 atoms): 602 to 2,779 s each on 16 vCPUs (AMD EPYC, Intel Xeon).", "r²SCAN+rVV10 relaxation and vibrations of the free gas, in VASP (6 atoms): 964 s on 16 vCPUs (AMD EPYC)."]}